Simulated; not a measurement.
{"formula": "SrPt2ZnAl", "space_group": "I-4m2", "property": "electric field gradients and quadrupole couplings", "method": {"name": "r²SCAN", "program": "dft", "known_error": "These runs use's own PAW data, which differ from the ground state's."}, "notes": ["The gradients are for atoms at rest. Vzz is the tensor's principal value of largest size. A coupling is the size of eQVzz/h, for the isotope's tabulated quadrupole moment Q (Stone, IAEA, INDC(NDS)-0833, 2021).", "Spin–orbit coupling is left out, which can move the gradients at and beside Pt. In our tests it moved some heavy elements' by next to nothing, and Bi's in Bi₂Se₃ by over half.", "We haven't compared a gradient at Pt with measurement, so the known error doesn't cover it."], "caution": "Some of these results are doubtful; see the notes after them.", "structure": {"cell": {"a": 4.193, "c": 11.228}, "sites": [["Sr", "2a", 0, 0, 0], ["Pt", "4e", 0, 0, 0.3781], ["Zn", "2c", 0, 0.5, 0.25], ["Al", "2d", 0, 0.5, 0.75]], "relaxed_in": "r²SCAN", "starting_structure": "a calculated one from the Alexandria database"}, "values": {"sites": {"Sr": {"Vzz_1e21_V_per_m2": 5.22, "asymmetry": 0.0, "isotope": "87Sr", "quadrupole_coupling_size_MHz": 38.5, "highest_NQR_line_MHz": 6.42}, "Pt": {"Vzz_1e21_V_per_m2": -17.8, "asymmetry": 0.18, "Vzz_axis": "along c (towards a neighbouring Pt)"}, "Zn": {"Vzz_1e21_V_per_m2": 1.91, "asymmetry": 0.0, "isotope": "67Zn", "quadrupole_coupling_size_MHz": 5.65, "highest_NQR_line_MHz": 1.69}, "Al": {"Vzz_1e21_V_per_m2": -0.48, "asymmetry": 0.0, "isotope": "27Al", "quadrupole_coupling_size_MHz": 1.69, "highest_NQR_line_MHz": 0.507}}}, "ground_state": {"method": "r²SCAN", "program": "dft", "energy_above_hull_meV_per_atom": 22, "magnetic_order": "none"}, "notes_on_the_results": {"notes": ["By Löwdin's projections in the DFT code, Pt's d orbitals hold 9.19 electrons, and dxy + dx²−y² − (dxz + dyz)/2 − dz² is +0.04, with z along the axis of Vzz. These counts move charge from anions to cations, so they compare only between sites with like neighbours, and to about 0.03 electron. A positive imbalance makes Vzz more positive, but uneven p orbitals, which aren't counted, often outweigh it.", "The gradient at Pt is what is left of large parts that cancel.", "At Sr, Zn and Al, a coarser mesh of k-points may change the gradient by up to a quarter, or by 0.04 × 10²¹ V/m² where it is small."]}, "run_times": {"this_property": ["r²SCAN single point with electric field gradients (5 atoms, 4,000 k-points): 24 s on 4 vCPUs (Intel Xeon).", "r²SCAN single point with electric field gradients on a coarser k-mesh as a check (5 atoms, 1,944 k-points): 20 s on 4 vCPUs (Intel Xeon).", "r²SCAN single point (5 atoms, 864 k-points): 19 s on 4 vCPUs (AMD EPYC).", "Together these used 4.2 vCPU-minutes."]}}